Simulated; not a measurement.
{"formula": "MgS", "space_group": "Fm-3m", "property": "the electronic and static permittivities, Born charges and optical vibrations at Γ", "method": {"name": "the dielectric response, starting from the crystal as relaxed in HSEsol", "program": "our DFT code", "run_in": "HSEsol", "as_run": ["Our DFT code calculated the response to a field and the vibrations at Γ by perturbation theory in HSEsol, for the relaxed crystal."], "by_quantity": ["birefringence: HSEsol, of the electrons alone, at long wavelengths; in size", "refractive index: HSEsol, of the electrons alone, at long wavelengths"], "in_general": "Perturbation theory gives the electronic permittivity and, except in most magnets, the Born charges. Where it can't take the ground state's functional, another stands in. Harmonic vibrations give the ions' part. Against measurements, r²SCAN's electronic permittivity was typically 5% off (HSE06's 2%), at worst 31% high or 66% low, and the top frequency 3%. Across 120 crystals, r²SCAN's static permittivity was typically 4% off below 20, and 21% above. Our DFT code gives the electrons' response and force constants. A repeat uses VASP. Our own scripts take slopes where runs give only forces or Berry phases, impose symmetry and sum rules, find the modes, and apply Gonze and Lee's formulas."}, "notes": ["Our DFT code calculated the response to a field and the vibrations at Γ by perturbation theory in HSEsol, for the relaxed crystal."], "values": {"electronic_permittivity": 5.01, "static_permittivity": 14.2, "refractive_index": 2.238, "birefringence": 0, "lowest_optical_vibration_at_Γ_in_cm⁻¹": 245, "highest_vibration_at_Γ_without_the_longitudinal_shift_in_cm⁻¹": 245, "highest_vibration_at_Γ_with_the_longitudinal_shift_in_cm⁻¹": 413}, "structure": {"cell": {"a": 5.166}, "sites": [["Mg", "4a", 0, 0, 0], ["S", "4b", 0.5, 0.5, 0.5]], "relaxed_in": "HSEsol", "starting_structure": "a measured one from the Crystallography Open Database"}, "notes_on_the_results": {"notes": ["Electronic permittivity ε∞, with the ions held: 5.01. Well below the gap and above the vibrations, the mean gives a refractive index of 2.238.", "Born charges in e, as means over directions: Mg +2.31, S −2.31.", "Static permittivity, with the ions free and the cell held: 14.2. The ions' part comes from the vibration at 245 cm⁻¹, whose kinetic energy is 57% Mg and 43% S.", "Optical vibrations at Γ, without the longitudinal shift, in cm⁻¹: 245* (×3). Those marked * are infrared-active. With the field that a long polar wave brings, the highest frequency in any direction is 413 cm⁻¹."]}, "run_times": {"this_calculation": ["Our DFT code, HSEsol DFPT Γ-point phonons with their ground state (2 atoms, 7×7×7 k-mesh): 11 s on 16 vCPUs (AMD EPYC).", "Our DFT code, HSEsol single point (2 atoms, 4×4×4 k-mesh): 2 s on 16 vCPUs (Intel Xeon).", "Our DFT code, HSEsol DFPT permittivity and Born charges with their ground state (2 atoms, 4×4×4 k-mesh, 4×4×4 k-mesh for the field's response in a reduced basis, 4×4×4 k-mesh for the exact exchange in that response): 20 s on 16 vCPUs (Intel Xeon).", "Together these used 8.8 vCPU-minutes."]}}